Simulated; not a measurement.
{"formula": "Sc3In3HfSe8", "space_group": "R-3m", "property": "phonon spectrum", "method": {"name": "harmonic phonons by finite displacements in r²SCAN+rVV10", "program": "The DFT code for the forces and phonopy 4.13 for the interpolation, with our own scripts for the force constants and sums", "known_error": "In our tests on crystals that r²SCAN makes metals without moments, the entropy at 298 K was typically 2% from the measured one and at worst 13% too low (13 crystals), the highest optical frequency at Γ, without any longitudinal shift, typically 4% and at worst 14% (14), and the zone's boundary wasn't tested."}, "notes": ["The force constants are from frozen waves at 4 distinct wavevectors, on a superlattice that is at least 15 Å across. The softest waves were calculated again with more k-points.", "The band gap in r²SCAN+rVV10 is too small for Born charges, so the LO–TO splitting is left out near Γ, and the top of each band of modes may be too low. So may the highest frequency, and any gap between the bands may be too wide or not be real.", "The sums over the modes are given whether or not the crystal survives to each temperature, and leave out anharmonicity and thermal expansion.", "The k-points can move a metal's low modes far: in our tests a denser mesh raised one by half in one metal, and made a large imaginary one real in another.", "An instability that the Fermi surface causes between the calculated wavevectors could be missed, as could a weak one to a uniform strain.", "The Debye temperature is that of a Debye spectrum with the same mean frequency, and can lie far from the usual one, which rests on the sound waves.", "The dispersion's lines are in the reciprocal axes of the conventional cell, and run from Γ up to the wave that doubles the primitive cell. A point with * is interpolated, which is least sure for the lowest branches, and can make a real mode imaginary. Without the LO–TO splitting, its longitudinal modes may be too low at ζ = 0, and any interpolated point is less sure.", "Wavevectors q are in the reciprocal axes of the conventional cell.", "The values leave out spin–orbit coupling."], "caution": "Some of these results are doubtful; see the notes after them.", "values": {"has_imaginary_modes": false, "highest_frequency_cm-1": 291, "optical_frequencies_at_gamma_cm-1": [32, 35, 35, 46, 46, 51, 53, 53, 66, 85, 86, 86, 96, 96, 105, 126, 126, 130, 131, 133, 133, 135, 135, 143, 145, 145, 150, 150, 161, 172, 175, 175, 176, 187, 190, 190, 195, 195, 242, 242, 247, 273], "frequencies_at_zone_boundary_cm-1": {"q = (0, 1/2, 1)": [26, 34, 35, 36, 44, 45, 50, 52, 57, 62, 65, 72, 77, 78, 85, 89, 107, 110, 119, 123, 128, 134, 135, 139, 144, 146, 147, 147, 149, 155, 162, 168, 170, 170, 177, 181, 188, 196, 217, 221, 226, 226, 239, 241, 259], "q = (0, 0, 3/2)": [33, 33, 34, 40, 40, 41, 41, 55, 63, 63, 65, 86, 88, 88, 95, 101, 101, 107, 122, 122, 123, 125, 125, 126, 129, 129, 131, 145, 145, 147, 147, 161, 175, 175, 175, 177, 187, 191, 191, 196, 196, 254, 254, 263, 291], "q = (1/2, 0, 1/2)": [36, 38, 43, 45, 49, 52, 53, 58, 58, 62, 69, 78, 78, 79, 93, 97, 110, 111, 120, 121, 128, 130, 130, 131, 138, 143, 145, 146, 147, 153, 157, 163, 167, 168, 173, 182, 189, 196, 221, 222, 225, 226, 244, 250, 275]}, "dispersion_cm-1": {"(ζ, 0, 0)": {"ζ = 0": [0, 0, 0, 32, 35, 35, 46, 46, 51, 53, 53, 66, 85, 86, 86, 96, 96, 105, 126, 126, 130, 131, 133, 133, 135, 135, 143, 145, 145, 150, 150, 161, 172, 175, 175, 176, 187, 190, 190, 195, 195, 242, 242, 247, 273], "ζ = 3/4*": [35, 36, 39, 40, 41, 46, 53, 56, 57, 59, 61, 78, 81, 84, 93, 95, 98, 112, 122, 122, 125, 128, 130, 130, 138, 139, 141, 145, 147, 150, 158, 159, 170, 170, 173, 185, 187, 195, 196, 202, 213, 241, 253, 256, 277], "ζ = 3/2": [26, 34, 35, 36, 44, 45, 50, 52, 57, 62, 65, 72, 77, 78, 85, 89, 107, 110, 119, 123, 128, 134, 135, 139, 144, 146, 147, 147, 149, 155, 162, 168, 170, 170, 177, 181, 188, 196, 217, 221, 226, 226, 239, 241, 259]}, "(ζ, ζ, 0)": {"ζ = 0": [0, 0, 0, 32, 35, 35, 46, 46, 51, 53, 53, 66, 85, 86, 86, 96, 96, 105, 126, 126, 130, 131, 133, 133, 135, 135, 143, 145, 145, 150, 150, 161, 172, 175, 175, 176, 187, 190, 190, 195, 195, 242, 242, 247, 273], "ζ = 1/3*": [36, 39, 40, 43, 46, 48, 50, 51, 62, 67, 67, 71, 80, 82, 83, 97, 106, 107, 119, 126, 126, 135, 137, 139, 140, 141, 146, 147, 148, 157, 162, 163, 165, 166, 169, 181, 196, 210, 212, 214, 230, 231, 246, 248, 256], "ζ = 1/2": [26, 34, 35, 36, 44, 45, 50, 52, 57, 62, 65, 72, 77, 78, 85, 89, 107, 110, 119, 123, 128, 134, 135, 139, 144, 146, 147, 147, 149, 155, 162, 168, 170, 170, 177, 181, 188, 196, 217, 221, 226, 226, 239, 241, 259]}, "(0, 0, ζ)": {"ζ = 0": [0, 0, 0, 32, 35, 35, 46, 46, 51, 53, 53, 66, 85, 86, 86, 96, 96, 105, 126, 126, 130, 131, 133, 133, 135, 135, 143, 145, 145, 150, 150, 161, 172, 175, 175, 176, 187, 190, 190, 195, 195, 242, 242, 247, 273], "ζ = 3/4*": [22, 22, 33, 38, 38, 41, 45, 45, 58, 58, 59, 80, 87, 87, 88, 99, 99, 106, 125, 125, 127, 128, 128, 129, 132, 132, 135, 145, 145, 149, 149, 161, 172, 175, 175, 177, 187, 191, 191, 196, 196, 248, 248, 255, 282], "ζ = 3/2": [33, 33, 34, 40, 40, 41, 41, 55, 63, 63, 65, 86, 88, 88, 95, 101, 101, 107, 122, 122, 123, 125, 125, 126, 129, 129, 131, 145, 145, 147, 147, 161, 175, 175, 175, 177, 187, 191, 191, 196, 196, 254, 254, 263, 291]}}, "density_of_states": {"bin_width_cm-1": 20, "percent_of_modes": [0, 8, 13, 7, 9, 4, 15, 13, 9, 8, 4, 4, 5, 2, 0]}, "mean_frequency_cm-1": 130, "mean_frequency_by_element_cm-1": {"Sc": 197, "In": 53, "Hf": 104, "Se": 136}, "debye_temperature_of_the_mean_frequency_K": 248, "widest_gap_cm-1": 0, "zero_point_energy_meV_per_atom": 24.1, "vibrational_free_energy_meV_per_atom": {"50 K": 23, "100 K": 17, "200 K": -9, "298 K": -46, "600 K": -204, "1000 K": -473}, "vibrational_entropy_J_per_K_mol_atoms": {"50 K": 6.9, "100 K": 17.0, "200 K": 31.6, "298 K": 41.0, "600 K": 58.0, "1000 K": 70.7}, "isochoric_heat_capacity_J_per_K_mol_atoms": {"50 K": 10.6, "100 K": 18.4, "200 K": 22.9, "298 K": 24.0, "600 K": 24.7, "1000 K": 24.9}, "isochoric_specific_heat_at_298_K_J_per_g_K": 0.279, "mean_on_site_force_constant_N_per_m": {"Sc": 112, "In": 23, "Hf": 147, "Se": 94}, "rms_displacement_along_one_axis_at_298_K_Å": {"Sc": 0.098, "In": 0.172, "Hf": 0.095, "Se": 0.097}, "rms_displacement_along_one_axis_at_0_K_Å": {"Sc": 0.048, "In": 0.056, "Hf": 0.035, "Se": 0.043}, "rms_displacement_by_axis_at_298_K_Å": {"Sc": {"c": 0.11, "perpendicular to c": 0.091}, "In": {"c": 0.187, "perpendicular to c": 0.164}, "Hf": {"c": 0.104, "perpendicular to c": 0.09}, "Se": {"c": 0.104, "perpendicular to c": 0.093}}}, "structure": {"cell": {"a": 7.708, "c": 22.849}, "sites": [["Sc", "9d", 0.5, 0, 0.5], ["In", "9e", 0.5, 0, 0], ["Hf", "3b", 0, 0, 0.5], ["Se", "6c", 0, 0, 0.2334], ["Se", "18h", 0.165, 0.835, 0.5673]], "relaxed_in": "r²SCAN+rVV10", "starting_structure": "a calculated one from the Alexandria database"}, "ground_state": {"method": "r²SCAN+rVV10", "program": "dft", "energy_above_hull_meV_per_atom": 27, "magnetic_order": "none"}, "notes_on_the_results": {"notes": ["With so small a gap the electrons are smeared by 0.15 eV, as a metal's are, which can put some of them across it.", "The zone's boundary is listed only where a wave doubles the cell. The softest mode there has 46% of its kinetic energy on In, 43% on Se and 11% on Sc. In moves furthest.", "The spectrum has no gap wider than 6 cm⁻¹.", "It's calculated as a metal, without LO–TO splitting, so if the real crystal has a gap, the top of each band of modes may be too low.", "The remaining notes are on the crystal's structure and ground state.", "In r²SCAN+rVV10, a gap as narrow as this crystal's is often half the real one, or less."]}, "run_times": {"this_property": ["r²SCAN+rVV10 single point (15 atoms, 128 k-points): 29 s on 4 vCPUs (AMD EPYC).", "r²SCAN+rVV10 single point, 63 runs: from 19 s (15 atoms, 400 k-points) to 3.7 min (30 atoms, 200 k-points) on 16 vCPUs (AMD EPYC), summing to 94 min.", "phonopy, phonon spectrum and thermal properties from given force constants (15 atoms): 2 s on 4 vCPUs (AMD EPYC).", "phonopy, phonon density of states from given force constants (15 atoms): 2 s on 4 vCPUs (AMD EPYC).", "phonopy, phonon dispersion from given force constants (15 atoms): 1 s on 4 vCPUs (AMD EPYC).", "Together these used 25 vCPU-hours."]}}